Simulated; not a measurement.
{"formula": "Ba3CrO6", "space_group": "Cmc2_1", "property": "Bader charges", "method": {"name": "r²SCAN, with Bader's analysis of the density", "program": "our DFT code", "known_error": "In our tests on over 100 crystals, our DFT code's and VASP's mean charges of an element differed by 0.01 e in the median, and by about 0.3 e at most, in perchlorates, where our DFT code's match a calculation with all the electrons."}, "notes": ["Sites are numbered by element in the order of the structure's list, and are given only where an element's atoms differ by 0.05 e or more.", "A Bader charge is not an oxidation state: in a salt it's usually smaller, and in an alloy it also counts how the atoms share the space.", "Our own script averages the atoms' charges, and gives any maximum of the density on a bond between two like atoms of a non-metal or metalloid to those atoms."], "values": {"mean_charges_e": {"Ba": 1.54, "Cr": 2.16, "O": -1.13}, "charges_of_unlike_sites_e": {"O1": -1.0, "O2": -1.01, "O3": -0.99, "O4": -1.4}, "mean_basin_volumes_Å3": {"Ba": 27.3, "Cr": 7.5, "O": 18.7}}, "structure": {"cell": {"a": 10.083, "b": 12.743, "c": 6.285}, "sites": [["Ba", "4a", 0, 0.0964, 0], ["Ba", "8b", 0.206, 0.4017, 0.0157], ["Cr", "4a", 0, 0.3142, 0.5646], ["O", "4a", 0, 0.3038, 0.3037], ["O", "4a", 0, 0.4385, 0.6426], ["O", "8b", 0.1315, 0.2579, 0.6694], ["O", "8b", 0.1624, 0.0046, 0.2599]], "relaxed_in": "r²SCAN", "starting_structure": "a calculated one from the Alexandria database"}, "ground_state": {"method": "r²SCAN", "program": "our DFT code", "energy_above_hull_meV_per_atom": 18, "magnetic_order": "none"}, "notes_on_the_results": {"notes": ["The remaining notes are on the crystal's structure and ground state.", "At its size, the gap in r²SCAN is typically 20 to 40% too narrow, by our tests, and can be under half the real one."]}, "run_times": {"this_property": ["Our DFT code, r²SCAN single point with Bader charges (20 atoms, 90 k-points): 53 s on 4 vCPUs (AMD EPYC)."]}}